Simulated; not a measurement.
{"formula": "HgI2Cl8", "space_group": "C2/c", "property": "electric field gradients and quadrupole couplings", "method": {"name": "r²SCAN+rVV10", "program": "dft", "known_error": "These runs use's own PAW data, which differ from the ground state's."}, "notes": ["The gradients are for atoms at rest. Vzz is the tensor's principal value of largest size. A coupling is the size of eQVzz/h, for the isotope's tabulated quadrupole moment Q (Stone, IAEA, INDC(NDS)-0833, 2021). A site's number counts its element's sites in the structure's order.", "Spin–orbit coupling is left out, which can move the gradients at and beside Hg and I. In our tests it moved some heavy elements' by next to nothing, and Bi's in Bi₂Se₃ by over half.", "We haven't compared a gradient at Hg with measurement, so the known error doesn't cover it.", "The remaining notes are on the crystal's structure and ground state.", "The gap of a halide in r²SCAN+rVV10 is typically 25 to 35% too narrow, by our tests."], "caution": "The crystal's structure or ground state is in some doubt; see the notes after the results.", "structure": {"cell": {"a": 15.381, "b": 7.963, "c": 12.805, "beta": 122.55}, "sites": [["Hg", "4e", 0, 0.1653, 0.25], ["I", "8f", 0.2383, 0.5071, 0.4954], ["Cl", "8f", 0.0832, 0.1292, 0.4733], ["Cl", "8f", 0.086, 0.3768, 0.9707], ["Cl", "8f", 0.1419, 0.4023, 0.2738], ["Cl", "8f", 0.1517, 0.1008, 0.7844]], "relaxed_in": "r²SCAN+rVV10", "starting_structure": "a calculated one from the Alexandria database"}, "values": {"sites": {"Hg": {"Vzz_1e21_V_per_m2": -32.2, "asymmetry": 0.02, "Vzz_axis": "towards a neighbouring Cl", "isotope": "201Hg", "quadrupole_coupling_size_MHz": 301, "highest_NQR_line_MHz": 151}, "I": {"Vzz_1e21_V_per_m2": -178, "asymmetry": 0.01, "isotope": "127I", "quadrupole_coupling_size_MHz": 2962, "highest_NQR_line_MHz": 889}, "Cl1": {"Vzz_1e21_V_per_m2": -16.5, "asymmetry": 0.54, "isotope": "35Cl", "quadrupole_coupling_size_MHz": 32.6, "highest_NQR_line_MHz": 17.1}, "Cl2": {"Vzz_1e21_V_per_m2": 35.2, "asymmetry": 0.12, "isotope": "35Cl", "quadrupole_coupling_size_MHz": 69.4, "highest_NQR_line_MHz": 34.8}, "Cl3": {"Vzz_1e21_V_per_m2": 20.2, "asymmetry": 0.43, "isotope": "35Cl", "quadrupole_coupling_size_MHz": 40.0, "highest_NQR_line_MHz": 20.6}, "Cl4": {"Vzz_1e21_V_per_m2": 24.1, "asymmetry": 0.35, "isotope": "35Cl", "quadrupole_coupling_size_MHz": 47.6, "highest_NQR_line_MHz": 24.3}}}, "ground_state": {"method": "r²SCAN+rVV10", "program": "dft", "energy_above_hull_meV_per_atom": 27, "magnetic_order": "none"}, "notes_on_the_results": {"notes": ["The remaining notes are on the crystal's structure and ground state.", "The crystal's relaxation moved far from the starting structure."]}, "run_times": {"this_property": ["r²SCAN+rVV10 single point with electric field gradients (22 atoms, 60 k-points): 65 s on 4 vCPUs (Intel Xeon)."]}}